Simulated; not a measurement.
{"subject": "A step of wet etching: the Si–O bond of SiF₃–OGe(OH)₃, attacked in water by water, with 3 further water molecules", "context": "The cluster is a free molecule that stands for one site of SiGe's oxide, with no lattice to hold it. The etchant is met in rinses and every aqueous bath. Clusters and etchants are crossed systematically, so this needn't be a workable etch, and one step's rate isn't a film's etch rate.", "cluster_smiles": "[OH][Ge]([OH])([OH])[O:2][Si:1](F)(F)F", "etchant_smiles": "[OH2:3]", "numbered_atoms": "1 is the centre, 2 leaves it, and 3 or an atom like it attacks. Protons on N, O, S and halogens are free to move, so the names are of the starting forms.", "total_charge": 0, "method": {"search": "A learned potential (OrbMol-v2), with a correction for the solvent that we fitted to DFT, searched at random for the complexes, intermediates and saddles, with protons passing directly or by way of the other molecules. It kept only paths on which the named etchant breaks the named bond, though a water may bind the centre too, and which leave the cluster's other bonds whole. So an attack by another of the molecules, on another bond or on a capping group may be faster. Most of that search ran on a quicker network that we taught to copy the potential, which then refined the lowest. All structures are closed shells, so no path by way of radicals, or of the solid's own electrons and holes, was searched.", "structures_and_vibrations": "B3LYP-D4 in PySCF, in a C-PCM continuum of water with SMD's radii (but at least 2 Å for metals), then converged the lowest candidates, followed each saddle downhill to both its ends by relaxations in short steps, and gave the vibrations, by differences of its forces. Its basis is def2-SVP on H to F, and def2-TZVP on heavier atoms without the main groups' f functions, with diffuse functions on N, chalcogens and halogens. Every structure, vibration and energy here is from DFT or beyond. ", "energies": "Final energies are single points by PySCF, in the def2-TZVPD basis with density fitting, in SMD's continuum of water at 25 °C, with SMD18's radii for Br and I and at least 2 Å for each metal. Elements past Kr have def2's scalar-relativistic core potentials, and there is no other relativity, no spin–orbit coupling and no counterpoise correction. The second continuum is C-PCM, with 1.2 times the van der Waals radii (1.32 Å for H, and at least 2.4 Å for metals) and no surface tensions. The values in a vacuum are on the same structures. There most ions with two or more negative charges don't bind their last electrons, which only the basis holds in. CCSD(T) is a composite estimate of its basis limit in a vacuum, with ωB97M-V's solvation energy added: Hartree–Fock in quadruple zeta, MP2's correlation extrapolated from triple and quadruple zeta (both by PySCF), and Psi4's DLPNO-CCSD(T) less its local MP2 in triple zeta, with its normal cut-offs, but for a tight one on pairs and looser ones on triples. The bases are jun-cc-pV(n+d)Z for H, B to F and Al to Cl, cc-pwCVnZ for the d block, and aug-cc-pwCVnZ less its highest diffuse shell for the heavier p block, with core potentials from Cu on. The d block's outer cores and the heavier p block's d shells are correlated, and other cores are frozen. On 14 small reactions of ours, the local approximation was 0.014 eV (0.6% of their mean size) from canonical CCSD(T) on average, and at most 0.04 eV (3%), and bound every complex a little too weakly.", "charges_and_bond_orders": "Charges, Wiberg's bond orders (both in intrinsic atomic orbitals) and frontier levels are ωB97M-V's in SMD. Atoms are numbered by their lines in that point's own structure, and angles are in degrees.", "free_energies": "A free energy adds to each method's energy the zero-point and thermal terms of a rigid rotor and harmonic oscillator, with Grimme's free-rotor entropy for soft modes, at 1 mol/L. Each state is the lowest arrangement that was found for it, with no symmetry number or entropy of conformers, so values are for one bond. Changes of conformer and of hydrogen bonds, the moves of protons away from an intermediate's centre or within the reactants' and products' complexes, and a metal's uptake of water are all taken to be fast.", "barriers_and_rates": "The barrier is the largest rise in free energy along the path, from the separate reactants, their complex, or any intermediate that is reached before that rise's top. B3LYP-D4, with estimated thermal terms, judges which minima off the path are so reached. But where such a minimum seemed deep enough to raise the barrier, and its way in lay within about 30 kJ/mol of that top, ωB97M-V at 25 °C settles it for all methods. Every method's barrier is along the path that is lowest by ωB97M-V, which needn't be its own lowest. Rates are Eyring's, with no tunnelling or recrossing. The continuum is that of pure water at 25 °C at every temperature, which is a rough stand-in for a hot or concentrated bath, and its own entropy is counted in the energy. Bringing molecules together costs a gas's entropy here, so a barrier from the separate reactants probably grows too fast with temperature, by roughly 15 kJ/mol in 100 K, and these rates give no reliable activation energy."}, "known_errors": "These calculations missed their check against measurements, in every method. On 31 measured rates of molecules in water, ωB97M-V's barriers are 13 kJ/mol (17%) off on average, which is over a hundredfold in rate. It orders 49 of 53 clearly different pairs of molecules' rates rightly, but its differences are about as far off as the measured ones are large. Against 19 etch rates of Si, Ge and their compounds, each taken as one site's barrier, it's 27 kJ/mol (30%) off, and orders only 16 of 21 clear pairs rightly, so it doesn't predict selectivities. Its 22 activation energies are 30 kJ/mol (51%) too low on average. No molecule tested an oxidation, fluoride's attack on Si, or any bond of Si or Ge but Si–O, and nothing tested HfO₂, ZrO₂, a low-k film or any III–V compound but AlN. For Si–O bonds, ωB97M-V's barriers are 13 kJ/mol (19%) too high on average for four methylsiloxanes with H₃O⁺ and OH⁻, but 30 (30%) too low against six etch rates of silica. In our own tests, three new searches in place of the one, with an earlier and less thorough way of following them up, moved 102 barriers by 4 kJ/mol (6%) on average, 13 of them by over 10, and by at most 26. Converging and vibrating the structures again in a triple-zeta basis on every atom moved 21 smaller cases' barriers by 1.2 kJ/mol (1.4%) on average, and by at most 4. The forces leave out the grid's response. Adding it, on a finer grid, moved 34 structures' free energies by 0.3 kJ/mol on average (0.4% of a typical barrier), and by at most 3.", "separate_reactants": {"about": "The zero of every level is the cluster alone at 1 mol/L, and the etchant together with its waters at 13.8 mol/L, which is pure water's 55.3 shared among such clusters, each in the continuum.", "cluster": {"centre": "Si6", "centre's_charge": 2.15, "centre's_neighbours": [{"atoms": "Si6–O5", "group": "O(Ge), which leaves", "length_ang": 1.58, "bond_order": 0.82, "charge": -0.99, "hydrogen_bonds_accepted": 0}, {"atoms": "Si6–F7", "group": "F", "length_ang": 1.585, "bond_order": 0.66, "charge": -0.57, "hydrogen_bonds_accepted": 0, "angle_from_the_leaving_atom": 110}, {"atoms": "Si6–F8", "group": "F", "length_ang": 1.587, "bond_order": 0.66, "charge": -0.57, "hydrogen_bonds_accepted": 0, "angle_from_the_leaving_atom": 113}, {"atoms": "Si6–F9", "group": "F", "length_ang": 1.586, "bond_order": 0.66, "charge": -0.57, "hydrogen_bonds_accepted": 0, "angle_from_the_leaving_atom": 113}], "highest_filled_eV": -11.85, "lowest_empty_eV": 0.317}, "etchant_with_its_waters": {"molecules": "4 H₂O", "highest_filled_eV": -11.552}}, "mechanism": "associative: the centre takes a new group, and the bond breaks afterwards", "lowest_path_found": [{"point": "the reactants' complex", "molecules": "GeSiH₃O₄F₃ + 4 H₂O", "free_energy_at_25_C_kJ_per_mol": {"ωB97M-V": 8.8, "PBE0-D3(BJ)": 4.2, "r²SCAN-D4": 2.5, "LC-ωPBE-D3(BJ)": 8.8, "ωB97M-V in C-PCM": 11.9}, "energy_without_thermal_terms_by_ωB97M-V_kJ_per_mol": -45.9, "centre": "Si6", "centre's_charge": 2.13, "centre's_neighbours": [{"atoms": "Si6–O5", "group": "O(Ge), which leaves", "length_ang": 1.577, "bond_order": 0.84, "charge": -0.99, "hydrogen_bonds_accepted": 0}, {"atoms": "Si6–F7", "group": "F", "length_ang": 1.588, "bond_order": 0.66, "charge": -0.57, "hydrogen_bonds_accepted": 0, "angle_from_the_leaving_atom": 113}, {"atoms": "Si6–F8", "group": "F", "length_ang": 1.588, "bond_order": 0.65, "charge": -0.57, "hydrogen_bonds_accepted": 0, "angle_from_the_leaving_atom": 114}, {"atoms": "Si6–F9", "group": "F", "length_ang": 1.587, "bond_order": 0.66, "charge": -0.57, "hydrogen_bonds_accepted": 0, "angle_from_the_leaving_atom": 111}]}, {"point": "saddle 1", "what": "Between the two ends of its descents, Si6–O11 forms.", "unstable_mode_per_cm": "154i", "that_mode_mostly_changes": ["Si6–O11"], "free_energy_at_25_C_kJ_per_mol": {"ωB97M-V": 20.5, "PBE0-D3(BJ)": 21.3, "r²SCAN-D4": 16.3, "LC-ωPBE-D3(BJ)": 24.3, "ωB97M-V in C-PCM": 21.0}, "energy_without_thermal_terms_by_ωB97M-V_kJ_per_mol": -43.4, "centre": "Si6", "centre's_charge": 2.07, "centre's_neighbours": [{"atoms": "Si6–O5", "group": "O(Ge), which leaves", "length_ang": 1.6, "bond_order": 0.78, "charge": -0.99, "hydrogen_bonds_accepted": 0}, {"atoms": "Si6–F7", "group": "F", "length_ang": 1.63, "bond_order": 0.6, "charge": -0.6, "hydrogen_bonds_accepted": 0, "angle_from_the_leaving_atom": 102}, {"atoms": "Si6–F8", "group": "F", "length_ang": 1.6, "bond_order": 0.64, "charge": -0.58, "hydrogen_bonds_accepted": 0, "angle_from_the_leaving_atom": 117}, {"atoms": "Si6–F9", "group": "F", "length_ang": 1.602, "bond_order": 0.64, "charge": -0.58, "hydrogen_bonds_accepted": 0, "angle_from_the_leaving_atom": 122}, {"atoms": "Si6–O11", "group": "OH₂", "length_ang": 2.259, "bond_order": 0.22, "charge": -0.71, "hydrogen_bonds_accepted": 1, "angle_from_the_leaving_atom": 83}]}, {"point": "intermediate 1", "what": "an adduct", "molecules": "GeSiH₅O₅F₃ + 3 H₂O", "free_energy_at_25_C_kJ_per_mol": {"ωB97M-V": 10.0, "PBE0-D3(BJ)": 7.6, "r²SCAN-D4": 4.3, "LC-ωPBE-D3(BJ)": 8.9, "ωB97M-V in C-PCM": 15.6}, "energy_without_thermal_terms_by_ωB97M-V_kJ_per_mol": -55.1, "centre": "Si6", "centre's_charge": 2.04, "centre's_neighbours": [{"atoms": "Si6–O5", "group": "O(Ge), which leaves", "length_ang": 1.631, "bond_order": 0.72, "charge": -0.98, "hydrogen_bonds_accepted": 0}, {"atoms": "Si6–F7", "group": "F", "length_ang": 1.667, "bond_order": 0.55, "charge": -0.63, "hydrogen_bonds_accepted": 0, "angle_from_the_leaving_atom": 95}, {"atoms": "Si6–F8", "group": "F", "length_ang": 1.629, "bond_order": 0.6, "charge": -0.6, "hydrogen_bonds_accepted": 0, "angle_from_the_leaving_atom": 118}, {"atoms": "Si6–F9", "group": "F", "length_ang": 1.629, "bond_order": 0.6, "charge": -0.6, "hydrogen_bonds_accepted": 0, "angle_from_the_leaving_atom": 117}, {"atoms": "Si6–O12", "group": "OH₂", "length_ang": 1.863, "bond_order": 0.43, "charge": -0.72, "hydrogen_bonds_accepted": 0, "angle_from_the_leaving_atom": 95}]}, {"point": "saddle 2", "what": "Between the two ends of its descents, H24 moves from O13 to O11.", "unstable_mode_per_cm": "487i", "that_mode_mostly_changes": ["O13–H24", "O11–H24"], "free_energy_at_25_C_kJ_per_mol": {"ωB97M-V": 18.2, "PBE0-D3(BJ)": 14.5, "r²SCAN-D4": 5.3, "LC-ωPBE-D3(BJ)": 16.4, "ωB97M-V in C-PCM": 28.2}, "energy_without_thermal_terms_by_ωB97M-V_kJ_per_mol": -44.7, "centre": "Si6", "centre's_charge": 2.02, "centre's_neighbours": [{"atoms": "Si6–O5", "group": "O(Ge), which leaves", "length_ang": 1.653, "bond_order": 0.7, "charge": -0.98, "hydrogen_bonds_accepted": 0}, {"atoms": "Si6–F7", "group": "F", "length_ang": 1.68, "bond_order": 0.53, "charge": -0.64, "hydrogen_bonds_accepted": 0, "angle_from_the_leaving_atom": 94}, {"atoms": "Si6–F8", "group": "F", "length_ang": 1.638, "bond_order": 0.61, "charge": -0.6, "hydrogen_bonds_accepted": 0, "angle_from_the_leaving_atom": 118}, {"atoms": "Si6–F9", "group": "F", "length_ang": 1.707, "bond_order": 0.5, "charge": -0.64, "hydrogen_bonds_accepted": 1, "angle_from_the_leaving_atom": 95}, {"atoms": "Si6–O13", "group": "OH", "length_ang": 1.718, "bond_order": 0.59, "charge": -0.78, "hydrogen_bonds_accepted": 1, "angle_from_the_leaving_atom": 116}], "other_changing_bonds": [{"atoms": "O11–H24", "length_ang": 1.199, "bond_order": 0.43}, {"atoms": "O13–H24", "length_ang": 1.217, "bond_order": 0.4}]}, {"point": "intermediate 2", "what": "an adduct", "molecules": "GeSiH₄O₅F₃⁻ + H₃O⁺ + 2 H₂O", "free_energy_at_25_C_kJ_per_mol": {"ωB97M-V": 3.7, "PBE0-D3(BJ)": 2.0, "r²SCAN-D4": -6.6, "LC-ωPBE-D3(BJ)": 2.3, "ωB97M-V in C-PCM": 17.5}, "energy_without_thermal_terms_by_ωB97M-V_kJ_per_mol": -64.9, "centre": "Si6", "centre's_charge": 1.99, "centre's_neighbours": [{"atoms": "Si6–O5", "group": "O(Ge), which leaves", "length_ang": 1.665, "bond_order": 0.68, "charge": -0.97, "hydrogen_bonds_accepted": 0}, {"atoms": "Si6–F7", "group": "F", "length_ang": 1.702, "bond_order": 0.5, "charge": -0.64, "hydrogen_bonds_accepted": 0, "angle_from_the_leaving_atom": 92}, {"atoms": "Si6–F8", "group": "F", "length_ang": 1.634, "bond_order": 0.6, "charge": -0.6, "hydrogen_bonds_accepted": 0, "angle_from_the_leaving_atom": 119}, {"atoms": "Si6–F9", "group": "F", "length_ang": 1.729, "bond_order": 0.47, "charge": -0.62, "hydrogen_bonds_accepted": 1, "angle_from_the_leaving_atom": 89}, {"atoms": "Si6–O12", "group": "OH", "length_ang": 1.673, "bond_order": 0.69, "charge": -0.89, "hydrogen_bonds_accepted": 1, "angle_from_the_leaving_atom": 121}]}, {"point": "saddle 3", "what": "Between the two ends of its descents, H22 moves from O12 to O5.", "unstable_mode_per_cm": "528i", "that_mode_mostly_changes": ["O5–H22", "O12–H22"], "free_energy_at_25_C_kJ_per_mol": {"ωB97M-V": 19.1, "PBE0-D3(BJ)": 16.6, "r²SCAN-D4": 6.9, "LC-ωPBE-D3(BJ)": 17.4, "ωB97M-V in C-PCM": 27.3}, "energy_without_thermal_terms_by_ωB97M-V_kJ_per_mol": -43.1, "centre": "Si6", "centre's_charge": 2.02, "centre's_neighbours": [{"atoms": "Si6–O5", "group": "O(Ge), which leaves", "length_ang": 1.792, "bond_order": 0.49, "charge": -0.88, "hydrogen_bonds_accepted": 1}, {"atoms": "Si6–F7", "group": "F", "length_ang": 1.682, "bond_order": 0.55, "charge": -0.63, "hydrogen_bonds_accepted": 0, "angle_from_the_leaving_atom": 177}, {"atoms": "Si6–F8", "group": "F", "length_ang": 1.641, "bond_order": 0.58, "charge": -0.59, "hydrogen_bonds_accepted": 0, "angle_from_the_leaving_atom": 88}, {"atoms": "Si6–F9", "group": "F", "length_ang": 1.631, "bond_order": 0.6, "charge": -0.6, "hydrogen_bonds_accepted": 0, "angle_from_the_leaving_atom": 89}, {"atoms": "Si6–O11", "group": "OH", "length_ang": 1.663, "bond_order": 0.7, "charge": -0.88, "hydrogen_bonds_accepted": 1, "angle_from_the_leaving_atom": 90}], "other_changing_bonds": [{"atoms": "O5–H22", "length_ang": 1.23, "bond_order": 0.39}, {"atoms": "O12–H22", "length_ang": 1.19, "bond_order": 0.43}]}, {"point": "intermediate 3", "what": "an adduct", "molecules": "GeSiH₅O₅F₃ + 3 H₂O", "free_energy_at_25_C_kJ_per_mol": {"ωB97M-V": 16.3, "PBE0-D3(BJ)": 16.6, "r²SCAN-D4": 8.9, "LC-ωPBE-D3(BJ)": 17.3, "ωB97M-V in C-PCM": 20.6}, "energy_without_thermal_terms_by_ωB97M-V_kJ_per_mol": -50.2, "centre": "Si6", "centre's_charge": 2.04, "centre's_neighbours": [{"atoms": "Si6–O5", "group": "OH(Ge), which leaves", "length_ang": 1.839, "bond_order": 0.44, "charge": -0.82, "hydrogen_bonds_accepted": 0}, {"atoms": "Si6–F7", "group": "F", "length_ang": 1.669, "bond_order": 0.56, "charge": -0.63, "hydrogen_bonds_accepted": 0, "angle_from_the_leaving_atom": 177}, {"atoms": "Si6–F8", "group": "F", "length_ang": 1.63, "bond_order": 0.59, "charge": -0.59, "hydrogen_bonds_accepted": 0, "angle_from_the_leaving_atom": 86}, {"atoms": "Si6–F9", "group": "F", "length_ang": 1.624, "bond_order": 0.61, "charge": -0.59, "hydrogen_bonds_accepted": 0, "angle_from_the_leaving_atom": 87}, {"atoms": "Si6–O11", "group": "OH", "length_ang": 1.655, "bond_order": 0.71, "charge": -0.88, "hydrogen_bonds_accepted": 1, "angle_from_the_leaving_atom": 89}]}, {"point": "saddle 4", "what": "Between the two ends of its descents, Si6–O5 breaks.", "unstable_mode_per_cm": "116i", "that_mode_mostly_changes": ["O5–Si6"], "free_energy_at_25_C_kJ_per_mol": {"ωB97M-V": 26.6, "PBE0-D3(BJ)": 27.6, "r²SCAN-D4": 21.3, "LC-ωPBE-D3(BJ)": 31.1, "ωB97M-V in C-PCM": 32.7}, "energy_without_thermal_terms_by_ωB97M-V_kJ_per_mol": -36.7, "centre": "Si6", "centre's_charge": 2.05, "centre's_neighbours": [{"atoms": "Si6–O5", "group": "OH(Ge), which leaves", "length_ang": 2.19, "bond_order": 0.25, "charge": -0.82, "hydrogen_bonds_accepted": 0}, {"atoms": "Si6–F7", "group": "F", "length_ang": 1.613, "bond_order": 0.61, "charge": -0.58, "hydrogen_bonds_accepted": 1, "angle_from_the_leaving_atom": 80}, {"atoms": "Si6–F8", "group": "F", "length_ang": 1.632, "bond_order": 0.59, "charge": -0.61, "hydrogen_bonds_accepted": 0, "angle_from_the_leaving_atom": 173}, {"atoms": "Si6–F9", "group": "F", "length_ang": 1.605, "bond_order": 0.63, "charge": -0.58, "hydrogen_bonds_accepted": 0, "angle_from_the_leaving_atom": 80}, {"atoms": "Si6–O13", "group": "OH", "length_ang": 1.605, "bond_order": 0.82, "charge": -0.92, "hydrogen_bonds_accepted": 0, "angle_from_the_leaving_atom": 88}]}, {"point": "the products' complex", "molecules": "SiH₂O₂F₃⁻ + GeH₄O₄ + H₃O⁺ + H₂O", "free_energy_at_25_C_kJ_per_mol": {"ωB97M-V": 13.9, "PBE0-D3(BJ)": 8.4, "r²SCAN-D4": 2.3, "LC-ωPBE-D3(BJ)": 11.7, "ωB97M-V in C-PCM": 27.5}, "energy_without_thermal_terms_by_ωB97M-V_kJ_per_mol": -56.6, "centre": "Si6", "centre's_charge": 2.01, "centre's_neighbours": [{"atoms": "Si6–O5", "group": "OH(Ge), which leaves", "length_ang": 4.015, "bond_order": 0, "charge": -0.89, "hydrogen_bonds_accepted": 0}, {"atoms": "Si6–F7", "group": "F", "length_ang": 1.635, "bond_order": 0.6, "charge": -0.6, "hydrogen_bonds_accepted": 0}, {"atoms": "Si6–F8", "group": "F", "length_ang": 1.701, "bond_order": 0.51, "charge": -0.65, "hydrogen_bonds_accepted": 0}, {"atoms": "Si6–F9", "group": "F", "length_ang": 1.709, "bond_order": 0.48, "charge": -0.62, "hydrogen_bonds_accepted": 1}, {"atoms": "Si6–O10", "group": "OH", "length_ang": 1.684, "bond_order": 0.66, "charge": -0.86, "hydrogen_bonds_accepted": 1}, {"atoms": "Si6–O13", "group": "OH", "length_ang": 1.671, "bond_order": 0.69, "charge": -0.88, "hydrogen_bonds_accepted": 1}]}], "barrier": {"at_25_C_kJ_per_mol": {"ωB97M-V": 26.6, "PBE0-D3(BJ)": 27.6, "r²SCAN-D4": 27.9, "LC-ωPBE-D3(BJ)": 31.1, "ωB97M-V in C-PCM": 32.7}, "range_over_the_methods_kJ_per_mol": 6.1, "that_range_as_percent_of_ωB97M-V's_barrier": 23, "by_ωB97M-V_it_runs": "from the separate reactants to saddle 4", "its_parts_by_ωB97M-V_kJ_per_mol": {"energy_in_a_vacuum": -23.0, "the_continuum": -13.7, "zero_point_energy": 10.8, "thermal_enthalpy": -4.8, "minus_T_times_entropy": 57.3}, "the_same_rise_by_the_structures'_B3LYP-D4_kJ_per_mol": 20.0}, "rates": [{"celsius": 25, "barrier_by_ωB97M-V_kJ_per_mol": 26.6, "log10_of_the_rate_per_second_in_pure_water": {"ωB97M-V": 8.1, "PBE0-D3(BJ)": 8.0, "r²SCAN-D4": 7.9, "LC-ωPBE-D3(BJ)": 7.3, "ωB97M-V in C-PCM": 7.1}}, {"celsius": 80, "barrier_by_ωB97M-V_kJ_per_mol": 37.3, "log10_of_the_rate_per_second_in_pure_water": {"ωB97M-V": 7.4, "PBE0-D3(BJ)": 7.2, "r²SCAN-D4": 8.1, "LC-ωPBE-D3(BJ)": 6.7, "ωB97M-V in C-PCM": 6.5}}, {"celsius": 160, "barrier_by_ωB97M-V_kJ_per_mol": 52.8, "log10_of_the_rate_per_second_in_pure_water": {"ωB97M-V": 6.6, "PBE0-D3(BJ)": 6.5, "r²SCAN-D4": 7.2, "LC-ωPBE-D3(BJ)": 6.1, "ωB97M-V in C-PCM": 5.9}}], "other_minima": [{"point": "intermediate 4", "what": "an adduct", "molecules": "GeSiH₇O₆F₃ + 2 H₂O", "free_energy_at_25_C_kJ_per_mol": {"ωB97M-V": 9.7, "PBE0-D3(BJ)": 16.5, "r²SCAN-D4": 6.3, "LC-ωPBE-D3(BJ)": 9.5, "ωB97M-V in C-PCM": 14.6}, "energy_without_thermal_terms_by_ωB97M-V_kJ_per_mol": -60.1, "centre": "Si6", "centre's_charge": 1.96, "centre's_neighbours": [{"atoms": "Si6–O5", "group": "O(Ge), which leaves", "length_ang": 1.702, "bond_order": 0.6, "charge": -0.99, "hydrogen_bonds_accepted": 0}, {"atoms": "Si6–F7", "group": "F", "length_ang": 1.669, "bond_order": 0.54, "charge": -0.63, "hydrogen_bonds_accepted": 0, "angle_from_the_leaving_atom": 96}, {"atoms": "Si6–F8", "group": "F", "length_ang": 1.682, "bond_order": 0.53, "charge": -0.64, "hydrogen_bonds_accepted": 0, "angle_from_the_leaving_atom": 169}, {"atoms": "Si6–F9", "group": "F", "length_ang": 1.691, "bond_order": 0.52, "charge": -0.61, "hydrogen_bonds_accepted": 1, "angle_from_the_leaving_atom": 96}, {"atoms": "Si6–O12", "group": "OH₂", "length_ang": 1.915, "bond_order": 0.38, "charge": -0.69, "hydrogen_bonds_accepted": 0, "angle_from_the_leaving_atom": 88}, {"atoms": "Si6–O13", "group": "OH₂", "length_ang": 1.877, "bond_order": 0.41, "charge": -0.7, "hydrogen_bonds_accepted": 0, "angle_from_the_leaving_atom": 86}], "imaginary_modes_counted_as_real_per_cm": ["22i"]}], "ways_into_side_wells": [{"from": "intermediate 1", "to": "intermediate 4", "point": "saddle 5", "what": "Between the two ends of its descents, Si6–O12 forms.", "unstable_mode_per_cm": "76i", "that_mode_mostly_changes": ["Si6–O12"], "free_energy_at_25_C_kJ_per_mol": {"ωB97M-V": 28.4, "PBE0-D3(BJ)": 35.6, "r²SCAN-D4": 24.0, "LC-ωPBE-D3(BJ)": 32.1, "ωB97M-V in C-PCM": 29.3}, "energy_without_thermal_terms_by_ωB97M-V_kJ_per_mol": -36.9, "centre": "Si6", "centre's_charge": 2.01, "centre's_neighbours": [{"atoms": "Si6–O5", "group": "O(Ge), which leaves", "length_ang": 1.665, "bond_order": 0.67, "charge": -0.98, "hydrogen_bonds_accepted": 0}, {"atoms": "Si6–F7", "group": "F", "length_ang": 1.649, "bond_order": 0.58, "charge": -0.61, "hydrogen_bonds_accepted": 0, "angle_from_the_leaving_atom": 152}, {"atoms": "Si6–F8", "group": "F", "length_ang": 1.629, "bond_order": 0.59, "charge": -0.61, "hydrogen_bonds_accepted": 0, "angle_from_the_leaving_atom": 106}, {"atoms": "Si6–F9", "group": "F", "length_ang": 1.667, "bond_order": 0.55, "charge": -0.61, "hydrogen_bonds_accepted": 0, "angle_from_the_leaving_atom": 94}, {"atoms": "Si6–O12", "group": "OH₂", "length_ang": 2.699, "bond_order": 0.09, "charge": -0.75, "hydrogen_bonds_accepted": 1, "angle_from_the_leaving_atom": 76}, {"atoms": "Si6–O13", "group": "OH₂", "length_ang": 1.832, "bond_order": 0.45, "charge": -0.71, "hydrogen_bonds_accepted": 0, "angle_from_the_leaving_atom": 86}]}, {"from": "intermediate 3", "to": "an adduct", "point": "saddle 6", "what": "Between the two ends of its descents, Si6–O10 forms.", "unstable_mode_per_cm": "38i", "that_mode_mostly_changes": ["Si6–O10"], "free_energy_at_25_C_kJ_per_mol": {"ωB97M-V": 32.0, "PBE0-D3(BJ)": 38.5, "r²SCAN-D4": 28.0, "LC-ωPBE-D3(BJ)": 34.1, "ωB97M-V in C-PCM": 31.9}, "energy_without_thermal_terms_by_ωB97M-V_kJ_per_mol": -28.4, "centre": "Si6", "centre's_charge": 2.0, "centre's_neighbours": [{"atoms": "Si6–O5", "group": "OH(Ge), which leaves", "length_ang": 1.823, "bond_order": 0.45, "charge": -0.82, "hydrogen_bonds_accepted": 0}, {"atoms": "Si6–F7", "group": "F", "length_ang": 1.647, "bond_order": 0.57, "charge": -0.61, "hydrogen_bonds_accepted": 0, "angle_from_the_leaving_atom": 86}, {"atoms": "Si6–F8", "group": "F", "length_ang": 1.662, "bond_order": 0.56, "charge": -0.62, "hydrogen_bonds_accepted": 0, "angle_from_the_leaving_atom": 166}, {"atoms": "Si6–F9", "group": "F", "length_ang": 1.63, "bond_order": 0.59, "charge": -0.61, "hydrogen_bonds_accepted": 0, "angle_from_the_leaving_atom": 96}, {"atoms": "Si6–O10", "group": "OH₂", "length_ang": 2.615, "bond_order": 0.11, "charge": -0.72, "hydrogen_bonds_accepted": 1, "angle_from_the_leaving_atom": 82}, {"atoms": "Si6–O13", "group": "OH", "length_ang": 1.682, "bond_order": 0.66, "charge": -0.89, "hydrogen_bonds_accepted": 0, "angle_from_the_leaving_atom": 84}]}, {"from": "an adduct", "to": "intermediate 4", "point": "saddle 7", "what": "Between the two ends of its descents, H19 moves from O5 to O11 and H22 moves from O11 to O12.", "unstable_mode_per_cm": "351i", "that_mode_mostly_changes": ["O5–H19", "O11–H19"], "free_energy_at_25_C_kJ_per_mol": {"ωB97M-V": 40.0, "PBE0-D3(BJ)": 46.5, "r²SCAN-D4": 31.8, "LC-ωPBE-D3(BJ)": 40.2, "ωB97M-V in C-PCM": 52.3}, "energy_without_thermal_terms_by_ωB97M-V_kJ_per_mol": -22.7, "centre": "Si6", "centre's_charge": 1.95, "centre's_neighbours": [{"atoms": "Si6–O5", "group": "O(Ge), which leaves", "length_ang": 1.808, "bond_order": 0.48, "charge": -0.88, "hydrogen_bonds_accepted": 1}, {"atoms": "Si6–F7", "group": "F", "length_ang": 1.711, "bond_order": 0.49, "charge": -0.62, "hydrogen_bonds_accepted": 0, "angle_from_the_leaving_atom": 88}, {"atoms": "Si6–F8", "group": "F", "length_ang": 1.672, "bond_order": 0.54, "charge": -0.63, "hydrogen_bonds_accepted": 0, "angle_from_the_leaving_atom": 93}, {"atoms": "Si6–F9", "group": "F", "length_ang": 1.682, "bond_order": 0.53, "charge": -0.64, "hydrogen_bonds_accepted": 0, "angle_from_the_leaving_atom": 173}, {"atoms": "Si6–O12", "group": "OH", "length_ang": 1.716, "bond_order": 0.62, "charge": -0.93, "hydrogen_bonds_accepted": 0, "angle_from_the_leaving_atom": 88}, {"atoms": "Si6–O13", "group": "OH₂", "length_ang": 2.002, "bond_order": 0.33, "charge": -0.69, "hydrogen_bonds_accepted": 0, "angle_from_the_leaving_atom": 89}], "other_changing_bonds": [{"atoms": "O5–H19", "length_ang": 1.264, "bond_order": 0.36}, {"atoms": "O11–H19", "length_ang": 1.16, "bond_order": 0.46}, {"atoms": "O12–H22", "length_ang": 1.928, "bond_order": 0.06}], "other_imaginary_modes_counted_as_real_per_cm": ["30i"]}], "net_reaction": {"about": "That bond's reaction with the neutral reagent, between separate molecules in the continuum with no explicit water, each at 1 mol/L but for water, which is pure. Against eight measured equilibria, ωB97M-V's net reactions are 28 kJ/mol (109%) too favourable for the four in which HF replaces a borate's OH, and 6 (47%) off on average for the rest.", "smiles": "O + [OH][Ge]([OH])([OH])[O][Si](F)(F)F >> O[Si](F)(F)F + [OH][Ge]([OH])([OH])[OH]", "free_energy_at_25_C_kJ_per_mol": {"ωB97M-V": -3.4, "PBE0-D3(BJ)": -3.8, "r²SCAN-D4": -5.0, "LC-ωPBE-D3(BJ)": -2.1, "CCSD(T)": -3.6, "ωB97M-V in C-PCM": -3.0}, "energy_without_thermal_terms_by_ωB97M-V_kJ_per_mol": 14.2}, "other_saddles_or_held_points": {"about": "These are the structures' own B3LYP-D4 energies, with no thermal terms, above the reactants' complex. None is on the paths above.", "list": [{"between": ["the products' complex", "an adduct"], "is_a_saddle": true, "energy_kJ_per_mol": 27.7, "changing_bonds_ang": ["O–Si 2.31"]}]}, "starts_in_the_search": 10377, "series": ["SiF₃ bound to a glass's dopant through O, in which what changes is the group that leaves", "SiF₃–OGe(OH)₃ with each etchant"], "structures_ang": {"the separate cluster": ["O -0.639 -1.499 -1.902", "Ge 0.127 -1.012 -0.395", "O -0.055 -2.439 0.616", "O 1.752 -0.330 -0.516", "O -0.787 0.347 0.323", "Si -0.671 1.840 0.829", "F -2.100 2.400 1.221", "F -0.073 2.823 -0.263", "F 0.247 1.987 2.114", "H -0.573 -0.823 -2.597", "H 0.378 -2.349 1.482", "H 2.395 -0.945 -0.910"], "the reactants' complex": ["O -0.006 -0.095 1.480", "Ge -0.633 1.111 0.346", "O -2.356 1.343 0.537", "O 0.115 2.696 0.430", "O -0.306 0.455 -1.306", "Si -0.005 -0.853 -2.135", "F -1.316 -1.665 -2.512", "F 0.953 -1.878 -1.391", "F 0.704 -0.496 -3.509", "O 2.632 -0.208 1.115", "O -1.454 -2.439 1.115", "O -3.522 -1.017 0.030", "O 2.810 2.376 0.094", "H 0.987 -0.197 1.380", "H -2.860 0.495 0.368", "H 1.099 2.646 0.316", "H -0.845 -1.682 1.279", "H -4.319 -1.203 0.548", "H 3.392 2.977 0.586", "H -0.966 -3.041 0.535", "H -2.825 -1.619 0.397", "H 2.789 0.677 0.712", "H 2.849 -0.846 0.417", "H 3.083 2.463 -0.833"], "saddle 1": ["O 0.209 3.687 0.427", "Ge -0.241 1.981 0.364", "O -1.628 1.751 -0.705", "O -0.483 1.534 2.046", "O 1.114 1.005 -0.269", "Si 1.800 0.472 -1.613", "F 2.529 1.811 -2.187", "F 3.114 -0.425 -1.441", "F 0.936 0.150 -2.922", "O -1.477 -0.995 1.972", "O 0.811 -1.467 -1.007", "O -1.889 -0.959 -0.738", "O 1.070 -1.963 1.583", "H 0.369 4.066 -0.453", "H -1.833 0.784 -0.801", "H -0.877 0.626 2.119", "H -1.807 -1.067 1.044", "H -2.182 -1.332 2.546", "H 1.091 -2.243 -1.520", "H 0.982 -1.689 -0.043", "H -0.976 -1.247 -0.978", "H -2.496 -1.473 -1.290", "H 0.174 -1.659 1.864", "H 1.690 -1.348 2.004"], "intermediate 1": ["O -2.079 0.430 -0.897", "Ge -1.902 -0.551 0.581", "O -1.075 -2.090 0.361", "O -3.545 -0.880 1.147", "O -1.098 0.515 1.725", "Si 0.318 1.153 2.226", "F -0.256 1.620 3.720", "F 1.404 0.161 2.927", "F 0.613 2.706 1.830", "O 1.492 -0.721 -2.742", "O 1.540 -1.672 -0.230", "O 1.236 0.760 0.654", "O 0.282 1.544 -1.643", "H -2.545 -0.040 -1.609", "H -0.109 -1.993 0.153", "H -3.577 -1.565 1.835", "H 1.120 0.155 -2.493", "H 2.346 -0.527 -3.158", "H 1.629 -1.443 -1.195", "H 2.275 -2.261 -0.001", "H 1.430 -0.203 0.429", "H 0.908 1.180 -0.203", "H 0.243 2.470 -1.929", "H -0.650 1.251 -1.488"], "saddle 2": ["O -3.387 -1.045 -1.729", "Ge -1.830 -0.754 -0.940", "O -2.124 -1.276 0.712", "O -0.499 -1.727 -1.641", "O -1.419 0.962 -1.045", "Si -0.002 1.798 -1.208", "F -0.455 2.998 -0.122", "F 0.089 2.940 -2.379", "F 0.679 0.696 -2.320", "O 0.150 -0.969 2.233", "O 0.893 1.543 2.267", "O 1.726 -1.304 0.042", "O 1.249 1.370 -0.111", "H -3.385 -0.795 -2.668", "H -1.330 -1.170 1.295", "H -0.042 -1.200 -2.324", "H 0.247 -1.581 2.979", "H 0.815 -1.245 1.553", "H 0.603 0.594 2.445", "H 1.728 1.679 2.746", "H 2.523 -1.841 -0.082", "H 1.047 -1.666 -0.571", "H 1.625 0.458 -0.217", "H 1.098 1.535 1.086"], "intermediate 2": ["O 1.763 -1.760 -0.336", "Ge 0.128 -1.631 -1.036", "O -0.576 -3.192 -1.476", "O 0.321 -0.510 -2.414", "O -1.049 -0.794 -0.047", "Si -1.178 -0.593 1.600", "F -0.099 -1.871 1.914", "F -2.354 -1.401 2.396", "F -2.307 0.689 1.333", "O 2.054 0.896 0.715", "O 0.780 1.854 -1.271", "O -0.151 0.449 2.413", "O -1.538 2.562 -0.479", "H 1.760 -2.298 0.475", "H 0.033 -3.757 -1.981", "H 0.958 -0.814 -3.082", "H 1.316 1.517 -0.443", "H 0.625 1.036 -1.830", "H -0.149 2.162 -0.935", "H 2.202 -0.018 0.390", "H -0.502 1.346 2.520", "H 1.374 0.785 1.420", "H -1.866 1.919 0.189", "H -1.545 3.425 -0.037"], "saddle 3": ["O -0.257 -1.003 2.177", "Ge 1.176 -0.848 1.153", "O 2.168 0.568 1.507", "O 2.268 -2.209 1.414", "O 0.659 -0.701 -0.570", "Si -0.501 -1.741 -1.455", "F -1.535 -2.783 -2.278", "F -0.179 -2.927 -0.368", "F 0.445 -1.602 -2.776", "O -1.769 0.990 1.023", "O -1.695 -0.612 -1.200", "O 1.142 1.482 -1.492", "O 0.403 2.599 0.738", "H -0.916 -0.308 1.929", "H 1.656 1.396 1.355", "H 1.853 -3.063 1.212", "H -0.471 2.161 0.899", "H -2.669 1.260 1.259", "H -2.557 -0.836 -1.582", "H -1.841 0.487 0.175", "H 0.565 1.684 -2.249", "H 0.906 0.389 -1.084", "H 0.296 3.541 0.943", "H 0.854 2.078 -0.730"], "intermediate 3": ["O -0.246 -1.018 2.165", "Ge 1.199 -0.831 1.176", "O 2.154 0.615 1.465", "O 2.315 -2.170 1.407", "O 0.662 -0.718 -0.573", "Si -0.545 -1.759 -1.492", "F -1.581 -2.781 -2.309", "F -0.223 -2.911 -0.385", "F 0.430 -1.622 -2.782", "O -1.773 0.956 1.043", "O -1.689 -0.592 -1.231", "O 1.182 1.533 -1.582", "O 0.397 2.602 0.773", "H -0.911 -0.325 1.916", "H 1.611 1.428 1.304", "H 1.881 -3.039 1.405", "H -0.470 2.152 0.927", "H -2.673 1.211 1.294", "H -2.558 -0.776 -1.620", "H -1.848 0.479 0.183", "H 0.600 1.743 -2.330", "H 0.887 0.200 -1.024", "H 0.312 3.507 1.108", "H 0.887 2.115 -0.837"], "saddle 4": ["O 2.256 0.082 -0.457", "Ge 0.826 0.236 -1.471", "O 0.638 1.972 -1.802", "O 1.000 -0.588 -3.023", "O -0.617 -0.413 -0.614", "Si -1.238 -2.492 -0.314", "F -0.770 -2.572 -1.856", "F -1.821 -4.015 -0.245", "F -2.637 -1.747 -0.062", "O -0.148 3.406 0.465", "O -0.967 1.081 1.538", "O 1.170 -0.550 1.961", "O -0.152 -2.601 0.863", "H 2.000 -0.141 0.474", "H 0.020 2.154 -2.531", "H 0.643 -1.493 -2.996", "H 0.635 3.786 0.891", "H 0.186 2.992 -0.363", "H -0.722 2.001 1.246", "H -1.825 1.143 1.985", "H 1.572 -0.671 2.834", "H 0.440 0.107 2.063", "H 0.357 -1.830 1.230", "H -0.848 0.154 0.186"], "the products' complex": ["O 1.762 0.026 -0.518", "Ge 0.900 0.470 -2.018", "O 0.043 -1.022 -2.479", "O 2.010 0.793 -3.358", "O -0.134 1.871 -1.753", "Si -0.664 1.391 2.198", "F -0.276 2.528 3.307", "F -2.235 1.295 2.842", "F 0.924 1.488 1.575", "O -0.373 -0.222 2.584", "O 0.766 -1.882 0.967", "O -1.078 -2.642 -0.593", "O -1.245 1.871 0.707", "H 1.582 0.679 0.199", "H -0.355 -0.976 -3.365", "H 2.461 1.650 -3.274", "H 0.331 -1.262 1.653", "H -1.117 -0.660 3.026", "H 1.251 -1.253 0.340", "H -0.003 -2.276 0.390", "H -0.772 -2.109 -1.368", "H -1.025 -3.569 -0.872", "H -0.539 1.875 -0.843", "H -2.210 1.937 0.653"], "intermediate 4": ["O 2.934 1.944 0.761", "Ge 1.368 1.182 1.111", "O 1.513 0.614 2.785", "O 0.054 2.383 0.933", "O 0.940 -0.070 -0.019", "Si 0.636 -1.742 0.070", "F 2.167 -2.214 -0.400", "F 0.060 -3.321 0.006", "F 0.992 -1.886 1.717", "O -1.204 0.413 -2.551", "O -2.085 1.069 -0.052", "O -1.162 -1.307 0.563", "O 0.123 -1.621 -1.731", "H 2.932 2.434 -0.078", "H 1.336 -0.347 2.797", "H 0.130 3.153 1.520", "H -1.596 0.779 -1.722", "H -0.630 1.113 -2.899", "H -1.443 1.691 0.371", "H -2.972 1.331 0.239", "H -1.832 -1.991 0.404", "H -1.555 -0.407 0.328", "H -0.319 -2.409 -2.086", "H -0.385 -0.792 -2.064"], "saddle 5": ["O -0.238 0.445 2.688", "Ge -1.005 -0.713 1.593", "O -1.460 -2.065 2.642", "O -2.418 0.012 0.771", "O -0.004 -1.158 0.217", "Si 1.643 -1.308 0.024", "F 3.141 -0.661 -0.210", "F 1.906 -2.883 -0.299", "F 1.938 -1.380 1.663", "O -0.727 0.200 -2.632", "O -1.128 2.012 -0.687", "O 1.292 1.317 0.542", "O 1.356 -0.872 -1.732", "H 0.423 0.955 2.167", "H -2.015 -2.724 2.192", "H -3.129 0.248 1.390", "H -0.920 0.960 -2.022", "H -0.555 0.592 -3.503", "H -1.534 2.885 -0.798", "H -1.752 1.481 -0.141", "H 0.546 1.717 0.041", "H 2.044 1.917 0.432", "H 2.117 -0.548 -2.241", "H 0.478 -0.431 -2.097"], "saddle 6": ["O -0.665 0.044 3.003", "Ge 0.328 -0.049 1.546", "O 1.143 -1.562 1.177", "O 1.645 1.114 1.816", "O -0.574 0.501 0.056", "Si -2.009 -0.409 -0.603", "F -1.472 0.040 -2.095", "F -3.030 -1.528 -1.287", "F -3.095 0.774 -0.322", "O -0.178 -2.202 -1.130", "O 3.055 1.966 -0.406", "O 0.569 2.183 -1.397", "O -1.916 -1.251 0.849", "H -1.495 -0.442 2.846", "H 0.756 -1.947 0.351", "H 1.359 1.909 2.298", "H -0.563 -3.088 -1.217", "H 0.279 -2.042 -1.971", "H 2.677 1.609 0.431", "H 3.589 1.244 -0.771", "H 1.536 2.127 -1.164", "H 0.501 1.917 -2.328", "H -0.091 1.209 -0.569", "H -2.349 -2.115 0.886"], "saddle 7": ["O 2.365 0.306 2.245", "Ge 1.298 1.037 1.039", "O 0.949 2.712 1.477", "O 2.046 1.255 -0.564", "O -0.250 0.167 0.870", "Si -0.493 -1.619 0.719", "F 1.206 -1.789 0.834", "F -0.683 -1.816 2.369", "F -0.634 -3.263 0.394", "O -0.188 1.050 -2.270", "O -2.010 1.281 -0.343", "O -2.136 -1.289 0.351", "O -0.116 -1.451 -1.241", "H 2.329 -0.664 2.159", "H 0.443 2.790 2.302", "H 2.587 0.494 -0.832", "H -0.111 1.232 -3.220", "H 0.664 1.315 -1.857", "H -1.156 0.846 0.309", "H -1.540 1.361 -1.218", "H -2.611 -2.062 0.018", "H -2.530 0.444 -0.397", "H 0.766 -1.781 -1.476", "H -0.193 -0.555 -1.668"]}, "run_times": ["search by a learned potential (OrbMol-v2) plus a model of solvation (24 atoms): 681 s on 32 vCPUs (AMD EPYC).", "convergence of saddles, with the descents to their ends, by B3LYP-D4 in C-PCM water, in PySCF, 10 runs (24 atoms): 386 to 2,267 s each on 8 vCPUs (AMD EPYC, Intel Xeon).", "relaxation of the lowest candidates by B3LYP-D4 in C-PCM water, in PySCF, 8 runs (12 to 24 atoms): 156 to 590 s each on 8 vCPUs (AMD EPYC, Intel Xeon).", "vibrations by B3LYP-D4 in C-PCM water, in PySCF, 14 runs (12 to 24 atoms): 123 to 1,497 s each on 16 vCPUs (AMD EPYC, Intel Xeon).", "def2-TZVPD single points in PySCF, in four functionals in SMD water, and in ωB97M-V also in C-PCM and a vacuum, 15 runs (24 atoms): 461 to 623 s each on 8 vCPUs (AMD EPYC, Intel Xeon).", "search by a learned potential (OrbMol-v2) plus a model of solvation, 3 runs (12 atoms): 102 to 287 s each on 16 vCPUs (AMD EPYC).", "relaxation of the lowest candidates by B3LYP-D4 in C-PCM water, in PySCF, 4 runs (3 to 12 atoms): 16 to 133 s each on 4 vCPUs (AMD EPYC, Intel Xeon).", "vibrations by B3LYP-D4 in C-PCM water, in PySCF, 4 runs (3 to 12 atoms): 7 to 235 s each on 4 vCPUs (AMD EPYC, Intel Xeon).", "search by a learned potential (OrbMol-v2) plus a model of solvation, 3 runs (3 to 9 atoms): 10 to 198 s each on 4 vCPUs (AMD EPYC, Intel Xeon).", "def2-TZVPD single points in PySCF, in four functionals in SMD water, and in ωB97M-V also in C-PCM and a vacuum, 5 runs (3 to 12 atoms): 18 to 224 s each on 4 vCPUs (AMD EPYC)."]}